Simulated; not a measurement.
{"series": "Br on N's site in different crystals", "what_changes": "the host, in order of its band gap", "about": "These values are gathered from the members' own records, and the series may have further members that aren't given here. A pair of members is compared in the methods that have both. The methods disagree on it if two put it in opposite orders, each by more than any stated margin, and it's otherwise too close to tell if one is within that margin. Signs are counted likewise. A percentage is null where the mean size is within the margin. Agreement between methods doesn't show that they're right.", "quantities": [{"quantity": "the donor level, at which it stops being positive, in eV below the conduction-band bottom", "methods_and_checks": ["Each member is one guest atom in a supercell at one k-point, corrected for the cell's size, and usually by a larger cell in r²SCAN, which in narrow gaps has four. With VASP its structures were searched for in PBEsol and relaxed in r²SCAN, with rVV10 where that is named. The hybrids HSE06 and DD-RSH-CAM, in our DFT code, start mainly from those and from each other's, and r²SCAN's levels are set against HSE06's band edges, so the three aren't independent. Spin–orbit coupling is left out. Where an element has several sites, members may be on different ones. A value that isn't settled is left out, and the members' own records have further doubts. On 104 measured levels r²SCAN was 14% of the gap off on average, which passed our mark. It missed on 3d metals on a site and in Ge. On 105 measured levels HSE06 was 13% of the gap off on average, which passed our mark. It missed on 3d metals on a site, on interstitials and in Ge. On 98 measured levels DD-RSH-CAM was 16% of the gap off on average, which passed our mark. It missed on 3d metals on a site, on interstitials, in Ge, on single acceptors, on interstitial hydrogen and on 3d metals. The tests of the method as it's run here weren't blind: the calculation, and our rules for which values count, were refined after results on those cases had been seen, though nothing was fitted to them. In earlier blind tests against measurement, all three passed our mark on hydrogen and missed it on single donors, and r²SCAN passed it on 3d metals and missed it on single acceptors. A level in the gap is never negative, so the tally of signs says nothing here."], "members": [{"member": "InN (P6_3mc)", "note": "A hydrogen-like model gives it in each method.", "r²SCAN": 0.01, "HSE06": 0.0, "DD-RSH-CAM": 0.0}, {"member": "Ta3N5 (Cmcm)", "note": "A hydrogen-like model gives it in each method.", "r²SCAN": 0.0, "HSE06": 0.0, "DD-RSH-CAM": 0.0}, {"member": "GaN (P6_3mc)", "note": "A hydrogen-like model gives it in each method.", "r²SCAN": 0.03, "HSE06": 0.03, "DD-RSH-CAM": 0.03}, {"member": "YAl3N4 (Cm)", "note": "It is (+2/0) in HSE06. A spread carrier makes it less sure in DD-RSH-CAM. None is counted, though there may be one, in r²SCAN. It was also given starting structures that our other runs suggested, which other members may have lacked.", "HSE06": 0.25, "DD-RSH-CAM": 0.43}, {"member": "InAl7N8 (Cm)", "note": "It is (+2/0) in DD-RSH-CAM. None is counted, though there may be one, in r²SCAN. It isn't settled in HSE06. It has no larger supercell.", "DD-RSH-CAM": 0.46}, {"member": "GaAl7N8 (Cm)", "r²SCAN": 0.59, "HSE06": 0.68, "DD-RSH-CAM": 0.76}, {"member": "ScAl7N8 (Cm)", "note": "It is (+2/0) in HSE06 and DD-RSH-CAM. It isn't settled in r²SCAN.", "HSE06": 0.34, "DD-RSH-CAM": 0.4}, {"member": "BN (P6_3/mmc)", "r²SCAN+rVV10": 3.36, "HSE06": 3.19, "DD-RSH-CAM": 3.5}, {"member": "Si2CN4 (Aea2)", "note": "It is (+2/0) in each method.", "r²SCAN": 5.21, "HSE06": 5.2, "DD-RSH-CAM": 6.04}, {"member": "Si3N4 (P6_3/m)", "r²SCAN": 2.61, "HSE06": 2.75, "DD-RSH-CAM": 3.1}, {"member": "BN (F-43m)", "r²SCAN": 0.66, "HSE06": 0.79, "DD-RSH-CAM": 1.0}, {"member": "Si3N4 (P31c)", "note": "It is (+2/0) in each method.", "r²SCAN": 3.12, "HSE06": 3.15, "DD-RSH-CAM": 3.48}], "agreement": {"margin": 0.05, "all methods": {"on_each_member's_sign": {"agree": 8, "disagree": 0, "too_close_to_tell": 3}, "on_each_pair's_order": {"agree": 50, "disagree": 0, "too_close_to_tell": 5}}, "HSE06 against DD-RSH-CAM": {"on_each_member's_sign": {"agree": 8, "disagree": 0, "too_close_to_tell": 3}, "on_each_pair's_order": {"agree": 50, "disagree": 0, "too_close_to_tell": 5}, "mean_difference": -0.215, "mean_absolute_difference_as_percent_of_the_mean_size": 12.6, "mean_absolute_difference_in_changes_between_members_as_percent_of_their_mean_size": 11.9}, "r²SCAN against DD-RSH-CAM": {"on_each_member's_sign": {"agree": 5, "disagree": 0, "too_close_to_tell": 3}, "on_each_pair's_order": {"agree": 25, "disagree": 0, "too_close_to_tell": 3}, "mean_difference": -0.273, "mean_absolute_difference_as_percent_of_the_mean_size": 15.3, "mean_absolute_difference_in_changes_between_members_as_percent_of_their_mean_size": 13.9}}}, {"quantity": "the acceptor level, at which it turns negative, in eV above the valence-band top", "methods_and_checks": ["Each member is one guest atom in a supercell at one k-point, corrected for the cell's size, and usually by a larger cell in r²SCAN, which in narrow gaps has four. With VASP its structures were searched for in PBEsol and relaxed in r²SCAN, with rVV10 where that is named. The hybrids HSE06 and DD-RSH-CAM, in our DFT code, start mainly from those and from each other's, and r²SCAN's levels are set against HSE06's band edges, so the three aren't independent. Spin–orbit coupling is left out. Where an element has several sites, members may be on different ones. A value that isn't settled is left out, and the members' own records have further doubts. On 104 measured levels r²SCAN was 14% of the gap off on average, which passed our mark. It missed on 3d metals on a site and in Ge. On 105 measured levels HSE06 was 13% of the gap off on average, which passed our mark. It missed on 3d metals on a site, on interstitials and in Ge. On 98 measured levels DD-RSH-CAM was 16% of the gap off on average, which passed our mark. It missed on 3d metals on a site, on interstitials, in Ge, on single acceptors, on interstitial hydrogen and on 3d metals. The tests of the method as it's run here weren't blind: the calculation, and our rules for which values count, were refined after results on those cases had been seen, though nothing was fitted to them. In earlier blind tests against measurement, all three passed our mark on hydrogen and missed it on single donors, and r²SCAN passed it on 3d metals and missed it on single acceptors. A level in the gap is never negative, so the tally of signs says nothing here."], "members": [{"member": "InN (P6_3mc)", "note": "None is counted, though there may be one, in each method."}, {"member": "Ta3N5 (Cmcm)", "note": "None is counted, though there may be one, in each method."}, {"member": "GaN (P6_3mc)", "note": "None is counted, though there may be one, in each method."}, {"member": "YAl3N4 (Cm)", "note": "None is counted, though there may be one, in each method. It was also given starting structures that our other runs suggested, which other members may have lacked."}, {"member": "InAl7N8 (Cm)", "note": "None is counted, though there may be one, in r²SCAN and DD-RSH-CAM. It isn't settled in HSE06. It has no larger supercell."}, {"member": "GaAl7N8 (Cm)", "note": "None was found in r²SCAN and HSE06.", "DD-RSH-CAM": 5.9}, {"member": "ScAl7N8 (Cm)", "note": "None is counted, though there may be one, in r²SCAN.", "HSE06": 5.33, "DD-RSH-CAM": 5.93}, {"member": "BN (P6_3/mmc)", "note": "It is (0/−2) in each method.", "r²SCAN+rVV10": 4.83, "HSE06": 4.87, "DD-RSH-CAM": 5.67}, {"member": "Si2CN4 (Aea2)", "note": "None is counted, though there may be one, in each method."}, {"member": "Si3N4 (P6_3/m)", "note": "None is counted, though there may be one, in each method."}, {"member": "BN (F-43m)", "r²SCAN": 5.75, "HSE06": 5.66, "DD-RSH-CAM": 6.17}, {"member": "Si3N4 (P31c)", "r²SCAN": 3.63, "HSE06": 3.67, "DD-RSH-CAM": 4.42}], "agreement": {"margin": 0.05, "all methods": {"on_each_member's_sign": {"agree": 4, "disagree": 0}, "on_each_pair's_order": {"agree": 6, "disagree": 0}}, "HSE06 against DD-RSH-CAM": {"on_each_member's_sign": {"agree": 4, "disagree": 0}, "on_each_pair's_order": {"agree": 6, "disagree": 0}, "mean_difference": -0.665, "mean_absolute_difference_as_percent_of_the_mean_size": 12.0, "mean_absolute_difference_in_changes_between_members_as_percent_of_their_mean_size": 18.5}, "r²SCAN against DD-RSH-CAM": {"on_each_member's_sign": {"agree": 2, "disagree": 0}, "on_each_pair's_order": {"agree": 1, "disagree": 0}, "mean_difference": -0.605, "mean_absolute_difference_as_percent_of_the_mean_size": 11.4, "mean_absolute_difference_in_changes_between_members_as_percent_of_their_mean_size": 21.1}}}, {"quantity": "formation energy from the elements at 0 K, with the Fermi level in mid-gap, in eV", "methods_and_checks": ["The guest comes from its element at 0 K, and any atom that it replaces returns to its own, so no compound limits their chemical potentials. The Fermi level is in the middle of HSE06's gap, and each method has its own lowest charge there. The elements have r²SCAN's structures and magnetic orders in each method, but for weak moments and moves worth under 0.05 eV, and any change that r²SCAN found in a larger supercell is added in each. Unless it's noted otherwise, the r²SCAN and rev-vdW-DF2 values are VASP's, shifted by our DFT code's difference from it on single points in r²SCAN. The HSE06 value comes from the same code and supercells as its levels, with no dispersion forces. The rev-vdW-DF2 value comes from single points in VASP on r²SCAN's structures and spins, at each charge within 0.5 eV of the lowest in r²SCAN. HSE06's and rev-vdW-DF2's formation energies haven't been checked against measurements."], "members": [{"member": "InN (P6_3mc)", "note": "The shift of VASP's values is 0.21 eV downwards.", "r²SCAN": -1.42, "HSE06": -1.58, "rev-vdW-DF2": -1.13}, {"member": "Ta3N5 (Cmcm)", "r²SCAN": 1.17, "HSE06": 0.84, "rev-vdW-DF2": 1.25}, {"member": "GaN (P6_3mc)", "note": "The shift of VASP's values is 0.24 eV downwards.", "r²SCAN": 2.78, "HSE06": 2.65, "rev-vdW-DF2": 2.92}, {"member": "YAl3N4 (Cm)", "note": "It was also given starting structures that our other runs suggested, which other members may have lacked.", "r²SCAN": 0.23, "HSE06": -0.02, "rev-vdW-DF2": 0.7}, {"member": "InAl7N8 (Cm)", "note": "It has no larger supercell.", "r²SCAN": 3.15, "HSE06": 2.98, "rev-vdW-DF2": 3.42}, {"member": "Al7BN8 (Cm)", "r²SCAN": 4.58, "HSE06": 4.35, "rev-vdW-DF2": 4.74}, {"member": "GaAl7N8 (Cm)", "r²SCAN": 4.96, "HSE06": 4.83, "rev-vdW-DF2": 5.08}, {"member": "ScAl7N8 (Cm)", "r²SCAN": 3.48, "HSE06": 3.25, "rev-vdW-DF2": 3.76}, {"member": "BN (P6_3/mmc)", "r²SCAN+rVV10": 8.65, "HSE06": 8.96, "rev-vdW-DF2": 8.1}, {"member": "AlN (P6_3mc)", "r²SCAN": 5.32, "HSE06": 5.14, "rev-vdW-DF2": 5.44}, {"member": "Si2CN4 (Aea2)", "r²SCAN": 2.14, "HSE06": 2.15, "rev-vdW-DF2": 2.05}, {"member": "Si3N4 (P6_3/m)", "note": "The charge in mid-gap is +1 in r²SCAN, +1 in HSE06, 0 in rev-vdW-DF2.", "r²SCAN": 7.49, "HSE06": 7.41, "rev-vdW-DF2": 7.2}, {"member": "BN (F-43m)", "note": "The shift of VASP's values is 0.20 eV downwards.", "r²SCAN": 12.45, "HSE06": 12.26, "rev-vdW-DF2": 12.47}, {"member": "Si3N4 (P31c)", "r²SCAN": 7.88, "HSE06": 7.61, "rev-vdW-DF2": 7.1}], "agreement": {"margin": 0.1, "all methods": {"on_each_member's_sign": {"agree": 13, "disagree": 0, "too_close_to_tell": 1}, "on_each_pair's_order": {"agree": 90, "disagree": 0, "too_close_to_tell": 1}}, "rev-vdW-DF2 against HSE06": {"on_each_member's_sign": {"agree": 13, "disagree": 0, "too_close_to_tell": 1}, "on_each_pair's_order": {"agree": 90, "disagree": 0, "too_close_to_tell": 1}, "mean_difference": 0.162, "mean_absolute_difference_as_percent_of_the_mean_size": 8.8, "mean_absolute_difference_in_changes_between_members_as_percent_of_their_mean_size": 10.9}, "r²SCAN against HSE06": {"on_each_member's_sign": {"agree": 12, "disagree": 0, "too_close_to_tell": 1}, "on_each_pair's_order": {"agree": 78, "disagree": 0}, "mean_difference": 0.18, "mean_absolute_difference_as_percent_of_the_mean_size": 4.3, "mean_absolute_difference_in_changes_between_members_as_percent_of_their_mean_size": 2.4}}}]}